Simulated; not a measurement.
{"formula": "La3Zn2Ge4", "space_group": "C2/m", "property": "plasma frequency and Fermi velocity", "method": {"name": "r²SCAN", "program": "The DFT code and BoltzTraP2 26.3.1", "known_error": "In our tests on 28 metals, its plasma frequencies missed the measured ones by 13% in the median and were mostly too high, most of all in the magnets Fe and FeSn, at 1.7 and 2.6 times the measured."}, "notes": ["BoltzTraP2 interpolated the bands from 757 irreducible k-points. The sums over the Fermi surface are at 300 K, without spin–orbit coupling. The plasma frequency is Drude's, unscreened. All electrons are taken to have one mean free path λ, which isn't calculated. Correlations that make electrons heavier are left out."], "values": {"plasma_frequency_eV": 3.1, "rms_fermi_velocity_1e5_m_per_s": 4.81, "resistivity_times_mean_free_path_1e-16_ohm_m2": 25.9, "lowest_plasma_frequency_eV": 2.52, "highest_plasma_frequency_eV": 3.39, "resistivity_times_mean_free_path_along_best_axis_1e-16_ohm_m2": 22.5, "resistivity_times_mean_free_path_along_worst_axis_1e-16_ohm_m2": 35.1}, "structure": {"cell": {"a": 11.495, "b": 4.271, "c": 8.542, "beta": 98.54}, "sites": [["La", "2a", 0, 0, 0], ["La", "4i", 0.3354, 0, 0.3296], ["Zn", "4i", 0.3927, 0, 0.7222], ["Ge", "4i", 0.0629, 0, 0.3912], ["Ge", "4i", 0.2832, 0, 0.9436]], "relaxed_in": "r²SCAN", "starting_structure": "a calculated one from the Alexandria database"}, "ground_state": {"method": "r²SCAN", "program": "dft", "energy_above_hull_meV_per_atom": 0, "magnetic_order": "none"}, "notes_on_the_results": {"notes": ["The plasma frequency is 3.39 eV at 22° from c, 3.31 along b and 2.52 at 9° from [101], with a root mean square of 3.10. On their own k-mesh, these sums have 0.37 states per eV and atom at the Fermi level.", "The resistivity times λ is 22.5 × 10⁻¹⁶ Ω m² along b, 23.4 at 19° from c and 35.1 at 19° from the normal to the bc plane, with a harmonic mean of 25.9."]}, "run_times": {"this_property": ["r²SCAN single point with band energies, 5 runs (9 atoms, 243 k-points): from 14 s (bands at 112 k-points) to 25 s (bands at 757 k-points) on 16 vCPUs (AMD EPYC), summing to 86 s.", "BoltzTraP2, band interpolation and Boltzmann transport, 3 runs (9 atoms): from 3 s (3 bands, 112 irreducible k-points) to 5 s (4 bands, 757 irreducible k-points) on 4 vCPUs (AMD EPYC), summing to 11 s.", "Together these used 24 vCPU-minutes."]}}